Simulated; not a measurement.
{"step": "CH3CH2C* → CH3CHC* + H*", "face": "Ni(111)", "about": "Part of a network of reactions for the thermal atomic layer deposition of Ni on itself. The slab was cut from the crystal at rev-vdW-DF2's lattice (a = 3.497 Å), and is 6.1 Å thick, with its lowest 50% of atoms held. It's a magnet in rev-vdW-DF2, with up to 0.7 μB on an atom, and the learned potentials that proposed its structures take no spin. In rev-vdW-DF2's tests of this slab with Cl, CO and an adatom, a finer k-mesh than the energies' moved an energy of adsorption by up to 0.01 eV (0.8%), a wider cell (where the site was the same) by 0.007 eV (0.4%), and more held layers by 0.01 eV (0.6%), where the percentages are of those energies' mean size. r²SCAN+rVV10 makes the clean slab a stronger magnet than rev-vdW-DF2 does (0.81 μB an atom against 0.65), and can stand apart on it: counted from CH₄ and H₂, it puts a C atom 0.48 eV higher, against at most 0.13 on the pure metals without spin.", "method": "Plane-wave PAW DFT in our DFT code. rev-vdW-DF2 made the structures and vibrations, from starts that learned potentials proposed, and r²SCAN+rVV10, optB88-vdW and RPBE are single points on those structures. optB88-vdW is close kin to rev-vdW-DF2, so their agreement shows little, and RPBE has no dispersion, so it binds large fragments too weakly. A star marks what is adsorbed. Each fragment is alone in its cell on a clean face, where a film that grows is crowded and rough. Energies are electronic, with no zero-point energy unless they say so. The slab is Ni64, with its lowest 32 atoms held, in a cell of 0.85 nm² by 22.5 Å, with a dipole correction. Its k-mesh is 2×2 shifted for structures and 3×3 shifted for energies, which are extrapolated from a Gaussian smearing of 0.2 eV. Each energy had a search for lower electronic states. rev-vdW-DF2's also tested for a magnet, and the other methods have spin only where it found one. Wavenumbers are with the slab held still, so by the reduced mass the stretch of a bond to one of its atoms is too low, by up to about half where that atom is much the lighter. Reactants and products are each at their lowest found, and apart, from runs that aren't among those timed here. Atoms count as bonded within 1.22 times the sum of their covalent radii plus 0.1 Å, and hollows of different stacking aren't told apart.", "search": "The learned potential PET-MAD began 18 scans and 40 guesses with the bonds half made, and refined the lowest, which it also tried at 24 other places. Another learned potential climbed from 32 copies of the lowest tops. DFT tried 3 of the lowest paths, and a lower one may exist. Moves between sites and conformers are taken to be faster than the step. One calculator jumped between all these structures, which is the likely cause of any warning on its trajectory's energy.", "known_errors": ["Against 15 barriers of small molecules on Ru, Rh, Ir and NiAl, derived from measurements (three are those of functionals that match molecular beams, one of them RPBE), the mean absolute error was 0.41 eV (46% of the mean size) in rev-vdW-DF2, 0.50 (55%) in r²SCAN+rVV10, 0.35 (39%) in optB88-vdW and 0.16 (18%) in RPBE. On average rev-vdW-DF2 put the 7 from the gas 0.56 eV (77%) too low, the 5 splittings on the surface 0.29 eV (31%) too low and the 3 recombinations 0.28 eV (22%) too high. In rev-vdW-DF2, 29 differences between them of over 0.2 eV (0.87 on average) were 58% off, and 86% had the right sign. So rev-vdW-DF2 missed our pass mark (0.2 eV and 25%, with differences under 50% off and 85% right in sign). RPBE met it. Trends between faces are barely tested. No measured case had a halogen, a precursor or a large ligand, or was on Mo or a silicide.", "A random 162 steps were searched again on PET-MAD alone, about three times as hard and from another seed. In rev-vdW-DF2 its top was over 0.1 eV lower (about 14% of a typical barrier) in 24, and that much higher in 11. Only 10 of the lower ones were converged saddles that lead to the products, and those were at most 0.5 eV lower.", "As a test of the program alone, VASP made r²SCAN+rVV10 single points on the same structures for 1099 steps of smaller fragments without spin. Its barriers differed from our DFT code's by a mean 0.004 eV (0.6% of their mean size), and by at most 0.03."], "outcome": "The top is a saddle that was converged on DFT's forces, with a negative curvature along its mode. DFT relaxations from its two sides gave the structures before and after it. Those could stop at 0.05 eV/Å, so either may be a shelf and no true minimum.", "top_above_the_reactants_eV": {"rev-vdW-DF2": 0.81, "r²SCAN+rVV10": 0.74, "optB88-vdW": 0.9, "RPBE": 1.03, "range": "0.29 eV, 33% of their mean size (0.16 eV without RPBE)"}, "reaction_energy_eV": {"rev-vdW-DF2": 0.11, "r²SCAN+rVV10": 0.03, "optB88-vdW": 0.17, "RPBE": 0.32, "range": "0.29 eV, 184% of their mean size (0.14 eV without RPBE)", "signs": "too near zero to tell"}, "rates": {"about": "By transition-state theory, at kT/h over the highest in free energy of the top and the two sides, with no tunnelling, diffusion or count of equivalent paths. Where two fragments meet, a constant is per site, and is to be multiplied by both coverages. The adsorbate's atoms vibrate harmonically on a rigid slab, with imaginary modes and those under 50 cm⁻¹ raised to that, which understates the entropy of what is loosely bound.", "°C": [200, 300, 400], "forward": {"rev-vdW-DF2_zero_point_change_to_the_top_eV": -0.16, "rev-vdW-DF2_prefactor_over_the_top_at_300_°C_per_s": "3.9e+12", "log10_rate_constant_per_s": {"rev-vdW-DF2": [5.6, 6.9, 7.8], "r²SCAN+rVV10": [6.4, 7.5, 8.3], "optB88-vdW": [4.7, 6.1, 7.1], "RPBE": [3.2, 4.9, 6.1], "range": [3.2, 2.6, 2.2], "range_without_RPBE": [1.7, 1.4, 1.2]}}, "backward": {"rev-vdW-DF2_zero_point_change_to_the_top_eV": -0.02, "rev-vdW-DF2_prefactor_over_the_top_at_300_°C_per_s": "9.1e+12", "log10_rate_constant_per_s": {"rev-vdW-DF2": [5.7, 7.0, 8.0], "r²SCAN+rVV10": [5.6, 6.9, 7.9], "optB88-vdW": [5.4, 6.7, 7.7], "RPBE": [5.5, 6.9, 7.8], "range": [0.3, 0.3, 0.3], "range_without_RPBE": [0.3, 0.3, 0.3]}}}, "in_rev-vdW-DF2": {"apart": {"CH3CH2C*": "C to 3 Ni", "CH3CHC*": "C to 3 Ni; C to 1 Ni", "H*": "H to 3 Ni"}, "along_the_path": {"before": {"eV_against_the_top_on_the_structures_mesh": -0.78, "parting_C2–H4_Å": 1.11, "bonded": "C to 3 Ni"}, "top": {"eV_against_the_top_on_the_structures_mesh": 0.0, "parting_C2–H4_Å": 1.56, "bonded": "C to 3 Ni; C to 1 Ni; H to 1 Ni"}, "after": {"eV_against_the_top_on_the_structures_mesh": -0.61, "parting_C2–H4_Å": 2.69, "bonded": "C to 3 Ni; C to 1 Ni; H to 3 Ni"}}, "at_the_top": {"bonds_to_the_slab_Å": {"C1–Ni(s)": [1.83, 1.83, 1.91], "C2–Ni(s)": [2.17], "H4–Ni(s)": [1.55]}, "own_bonds_Å": {"C1–C2": 1.43, "C2–H3": 1.1, "C2–C5": 1.51, "C5–H6": 1.1, "C5–H7": 1.1, "C5–H8": 1.1}, "bader_charge_e": -0.39, "bader_charges_e": {"C1": -0.44, "C2": -0.04, "H3": 0.06, "H4": -0.05, "C5": 0.03, "H6": 0.02, "H7": 0.02, "H8": 0.02}, "work_function_eV": {"clean": 5.33, "with_it": 4.59}, "d_band_centre_of_the_bonded_atoms_when_clean_eV": -1.46, "moment_of_the_cell_μB": {"clean": 41.45, "with_it": 39.61}, "largest_move_of_a_slab_atom_Å": 0.14, "wavenumbers_cm-1": "953i 91 122 178 242 280 406 458 546 583 911 966 1036 1046 1191 1308 1352 1418 1425 1689 2924 2978 2992 3015", "structure_Å": "C1 0.00 0.00 1.22; C2 -0.90 0.48 2.22; H3 -1.51 -0.29 2.71; H4 -2.13 1.05 1.43; C5 -0.53 1.65 3.11; H6 -1.43 2.12 3.54; H7 0.04 2.41 2.56; H8 0.10 1.28 3.94; Ni(s) -0.02 -1.43 0.07; Ni(s) -1.34 0.78 0.11; Ni(s) 1.23 0.74 0.08"}}, "run_times": ["a search for a fragment's poses with the learned potential PET-MAD (72 atoms): 312 s on 16 vCPUs (Intel Xeon).", "a search for a step's saddles with the learned potential PET-MAD (72 atoms): 1,536 s on 16 vCPUs (Intel Xeon).", "rev-vdW-DF2 search for a saddle and its ends in our DFT code, with the learned potential PET-MAD choosing the steps, 2 runs (72 atoms): 599 to 2,197 s each on 16 vCPUs (AMD EPYC, Intel Xeon).", "rev-vdW-DF2 relaxation of a slab in our DFT code (64 atoms): 78 s on 16 vCPUs (AMD EPYC).", "rev-vdW-DF2 single point on a slab in our DFT code, with a search for lower electronic states, 3 runs (64 to 72 atoms): 135 to 168 s each on 16 vCPUs (AMD EPYC, Intel Xeon).", "r²SCAN+rVV10 single point on a slab in our DFT code, with a search for lower electronic states, 2 runs (64 to 72 atoms): 550 to 635 s each on 16 vCPUs (AMD EPYC, Intel Xeon).", "optB88-vdW single point on a slab in our DFT code, with a search for lower electronic states, 2 runs (64 to 72 atoms): 143 to 158 s each on 16 vCPUs (AMD EPYC).", "RPBE single point on a slab in our DFT code, with a search for lower electronic states, 2 runs (64 to 72 atoms): 316 to 325 s each on 16 vCPUs (Intel Xeon).", "searches for saddles and their ends with a learned potential, and not DFT (72 atoms): 14 s on one shared H100.", "rev-vdW-DF2 force constants of an adsorbate by finite differences in our DFT code, 2 runs (72 atoms): 563 to 933 s each on 16 vCPUs (AMD EPYC, Intel Xeon)."]}